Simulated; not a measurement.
{"material": "amorphous B₆₈Y₃₂ oxide", "nominal_atomic_percent": {"B": 27.2, "O": 60.0, "Y": 12.8}, "how_its_cells_were_made": "The learned potential PET-MAD-S 1.6 cooled 6 melts of about 100 atoms (starting temperature 3100 to 3800 K) at 84 to 100 K/ps, with its pressure corrected to DFT's, to 45% of their starting temperature, and then to 300 K in a few ps. VASP, in r²SCAN+rVV10 without spin, then relaxed each glass's atoms and volume at 0 K. Springs kept the hot anions from pairing. So fast a quench leaves more disorder than a real glass has, and the composition may really crystallise or unmix.", "caution": "Some of these results are doubtful; see the notes after them.", "cell": "Number 1 of 6. One cell's values scatter about the glass's.", "atoms_in_the_cell": {"B": 27, "O": 60, "Y": 13}, "structure": {"method": "A learned potential's quench, last relaxed in r²SCAN+rVV10 by our DFT code.", "cubic_cell_side_angstrom": 10.692, "positions_angstrom": {"B": [[7.98, 6.49, 10.41], [8.41, 5.52, 5.5], [7.72, 8.04, 8.36], [2.33, 1.06, 6.58], [3.95, 8.46, 0.0], [5.82, 7.21, 3.37], [1.39, 3.33, 4.79], [6.69, 0.33, 10.04], [2.04, 7.38, 7.79], [9.62, 2.07, 8.76], [4.49, 3.76, 1.0], [6.5, 4.51, 10.44], [2.36, 2.25, 8.98], [0.22, 5.26, 3.27], [9.52, 0.71, 4.95], [4.59, 2.13, 6.08], [8.48, 3.7, 7.27], [0.88, 4.99, 0.21], [3.33, 9.21, 6.4], [9.26, 8.7, 2.56], [9.97, 7.58, 4.84], [5.98, 3.55, 7.5], [7.24, 5.25, 3.33], [2.91, 9.66, 1.93], [10.15, 1.3, 2.59], [5.51, 1.33, 1.38], [7.04, 9.37, 3.81]], "O": [[2.38, 1.22, 7.96], [3.31, 1.64, 5.77], [7.02, 6.58, 3.11], [9.47, 0.82, 8.24], [7.43, 3.59, 10.37], [10.37, 0.68, 3.83], [8.12, 9.31, 3.01], [10.05, 8.06, 3.52], [2.4, 8.66, 7.32], [0.41, 1.01, 1.67], [3.15, 9.03, 5.06], [4.9, 2.63, 7.3], [0.35, 9.45, 9.61], [4.73, 2.49, 1.54], [10.66, 5.09, 9.86], [1.47, 6.18, 0.56], [8.42, 7.44, 9.49], [2.0, 3.48, 8.72], [5.75, 4.77, 7.88], [1.29, 5.84, 3.61], [2.85, 6.31, 7.86], [7.14, 4.23, 2.47], [4.29, 10.07, 6.82], [9.88, 2.26, 10.06], [7.75, 10.57, 10.64], [6.86, 10.25, 4.83], [5.49, 1.94, 5.09], [9.78, 8.9, 1.35], [1.73, 2.8, 3.7], [2.82, 1.71, 10.15], [9.01, 1.98, 2.32], [3.01, 0.1, 2.72], [6.02, 0.82, 2.51], [0.71, 7.24, 8.18], [3.41, 4.32, 1.56], [1.0, 3.83, 5.87], [4.19, 8.69, 9.38], [4.14, 7.23, 0.5], [8.65, 1.72, 5.21], [8.49, 8.95, 7.69], [8.78, 4.93, 6.69], [6.48, 7.69, 8.08], [3.55, 9.62, 0.7], [0.27, 8.02, 5.62], [5.88, 8.63, 3.52], [5.58, 0.86, 0.09], [9.82, 4.7, 3.03], [7.28, 3.02, 7.25], [9.57, 3.2, 7.91], [8.96, 6.72, 5.18], [7.54, 4.84, 4.68], [6.74, 5.9, 10.26], [8.84, 6.14, 0.68], [2.18, 8.6, 2.37], [5.13, 4.33, 10.63], [4.68, 6.58, 3.51], [1.42, 0.23, 6.05], [6.36, 0.3, 8.7], [0.85, 3.87, 0.98], [9.56, 10.3, 5.7]], "Y": [[2.26, 2.3, 1.59], [7.23, 2.37, 3.69], [4.15, 0.11, 9.03], [0.78, 4.92, 7.82], [4.89, 6.5, 8.93], [0.05, 9.46, 7.46], [2.99, 6.4, 2.22], [1.17, 9.55, 4.17], [10.58, 7.48, 10.41], [9.84, 0.11, 10.69], [7.68, 0.19, 6.89], [4.65, 10.59, 4.35], [9.21, 3.86, 0.9]]}}, "density": {"method": "The volume that VASP's r²SCAN+rVV10 gave after the learned potential's quench.", "known_error": "It was 4% from the measured density (root mean square) in 45 oxide glasses and dense films.", "g_per_cm3": 3.27}, "thermal_conductivity": {"method": "Calculated by the harmonic theory of Allen and Feldman, in r²SCAN+rVV10 without spin, by our plane-wave PAW DFT code. That relaxed the cell's atoms again at its volume, to 0.003 eV/Å, and found its force constants by perturbation theory, at 500 eV and Γ. They were interpolated to 4×4×4 wavevectors, with the long-ranged forces of the Born charges. A mode's diffusivity sums its couplings to the others by the heat flux, and we gave that sum's delta function a Gaussian's standard deviation of 1.5 meV, which is four spacings of the lower half of the modes. The modes have Bose–Einstein statistics, and the structure is frozen at every temperature. Anharmonicity, the long free paths of sound waves, any electrons' heat and a film's interfaces are left out.", "known_error": "It usually reads low, and it failed its check on films. For about 55 bulk oxide glasses at room temperature, it gave a median 0.8 of the measured value, and 0.65 to 1.1 for eight in ten. About a quarter of those were measured as diffusivities, which we multiplied by our own heat capacities. For 19 oxide and nitride films the median was 0.8 too, but that range was 0.5 to 1.6, and it predicted the changes between one laboratory's films no better than assuming none. In–Zn and In–Ga–Zn oxides read 0.45 to 0.75, and no oxide of Hf or Zr could be checked. Other temperatures are nearly unchecked, and the cold values can be much lower still, as Si₃N₄'s was at 100 K.", "at_300_k_w_per_m_k": 0.596, "along_x_y_and_z_at_300_k_w_per_m_k": [0.585, 0.61, 0.594], "by_temperature_w_per_m_k": {"100 K": 0.371, "150 K": 0.47, "200 K": 0.529, "250 K": 0.568, "300 K": 0.596, "400 K": 0.636, "500 K": 0.664, "600 K": 0.685}}, "dielectric_response": {"method": "Perturbation theory in r²SCAN+rVV10 by our DFT code, on a shifted 2×2×2 mesh, with the ions' part from the harmonic modes at Γ. One soft mode can dominate that part in a cell.", "known_error": "These weren't themselves checked against measurements. In 356 oxide cells both constants were a median 2% above those of a method in VASP, whose static constant erred by about 25% against measured oxides. That one was 1.6 to 1.8 times too high for five of nine films with much La or Zr, and only 0.4 to 0.6 of the four highest measured constants, those of Nb₂O₅, SrTa₂O₆, LaLuO₃ and a bismuth borate.", "electronic_dielectric_constant": 2.82, "static_dielectric_constant": 7.58, "mean_born_charges_e": {"B": 2.21, "O": -1.79, "Y": 3.7}}, "notes_on_the_results": {"caution": ["In this cell, as last relaxed in r²SCAN+rVV10 by our DFT code, boron has only two neighbours within 2 Å at 2 of 27 sites. The learned potential's fast quench often leaves such atoms, which a real glass needn't have. In r²SCAN+rVV10, cells with them typically have a harmonic mode at 1,800 to 2,100 cm⁻¹, which cells without them lack."]}, "run_times": ["r²SCAN+rVV10 relaxation, perturbation theory with a field and Allen–Feldman sums in our DFT code (100 atoms): 377 s on 16 vCPUs (AMD EPYC)."]}